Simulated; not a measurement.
{"fragment": "CH3CHOH", "formula": "C2H5O", "covered_by": "(EtCp)*, 3 in the cell, or 1.9 a nm²", "abbreviations": {"EtCp": "ethylcyclopentadienyl, C7H9"}, "face": "Rh(111)", "about": "Part of a network of reactions for the thermal atomic layer deposition of Rh on itself. The slab was cut from the crystal at rev-vdW-DF2's lattice (a = 3.811 Å), and is 6.6 Å thick, with its lowest 50% of atoms held. In rev-vdW-DF2's tests of this slab with Cl, CO and an adatom, a finer k-mesh than the energies' moved an energy of adsorption by up to 0.01 eV (0.6%), a wider cell (where the site was the same) by 0.04 eV (2.1%), and more held layers by 0.06 eV (3.0%), where the percentages are of those energies' mean size. The clean slab has no moment in rev-vdW-DF2, but r²SCAN+rVV10 has a magnetic state that is 3 meV an atom lower, which isn't used.", "method": "Plane-wave PAW DFT in our DFT code. rev-vdW-DF2 made the structures and vibrations, from starts that learned potentials proposed, and r²SCAN+rVV10, optB88-vdW and RPBE are single points on those structures. optB88-vdW is close kin to rev-vdW-DF2, so their agreement shows little. RPBE has no dispersion, so it binds large fragments too weakly, to the slab and to each other. A star marks what is adsorbed. Energies are electronic, with no zero-point energy unless they say so. PET-MAD ran with D3 dispersion. The slab is Rh100, with its lowest 50 atoms held, in a cell of 1.57 nm² by 25 Å, with a dipole correction. Its k-mesh is 2×2 shifted for structures and 3×3 for energies, which are extrapolated from a Gaussian smearing of 0.2 eV. Each energy had a search for lower electronic states. rev-vdW-DF2's also tested for a magnet, and the other methods have spin only where it found one. In a bond or a structure the slab's atoms are marked (s) and the layer's (l), and z is from the slab's highest atom under the layer alone. Atoms count as bonded within 1.22 times the sum of their covalent radii plus 0.1 Å, and hollows of different stacking aren't told apart. Wavenumbers are with the slab held still, so by the reduced mass the stretch of a bond to one of its atoms is too low, by up to about half where that atom is much the lighter. The layer is held still too, so the stretch of a heavy atom's bond to one of its light atoms can be several times too low. The layer's copies are spectators, and whatever the equation names is added to them. Every structure has that same count, which stay whole on the slab but are arranged anew, and its energy is taken against the layer alone, as its own search arranged it, which needn't be the lowest way. What is added can squeeze the spectators into the rest of a small cell, which can cost more than on a wide face at this coverage. Only a metal atom that is added, bare or in a complex, may bond to spectators, and not if one of its ligands is their like. Any other bond to one counts as another species, and so as another step. Whether such a layer would form, or last at a process's temperature, isn't tested here.", "the_layer_alone_in_rev-vdW-DF2": {"copies_by_their_bonds": {"C to 1 Rh (×5)": 3}}, "known_errors": ["Against 9 binding energies of H, O and small molecules on Ru, Rh and Ir, derived from measurements, the mean absolute error was 0.33 eV (29% of the mean size) in rev-vdW-DF2, 0.49 (43%) in r²SCAN+rVV10, 0.33 (29%) in optB88-vdW and 0.29 (25%) in RPBE. In rev-vdW-DF2, all of them were too strong. RPBE's error is mostly that of NH₃ and two alkanes, which it binds too weakly or not at all. In rev-vdW-DF2, 7 differences between them of over 0.2 eV (0.61 on average) were 25% off, and 100% had the right sign. So rev-vdW-DF2 missed our pass mark (0.2 eV and 25%, with differences under 50% off and 85% right in sign). Trends between faces are barely tested. No measured case had a halogen, a precursor or a large ligand, or was on Mo or a compound.", "That check is of clean faces. Among spectators only two values were checked, water's binding among O on Ru and CO's barrier to burning among O on Rh (with 0.44 of a layer, against the measured 0.5), and the mean absolute error was 0.18 eV (20% of the mean size) in rev-vdW-DF2, 0.33 (37%) in r²SCAN+rVV10, 0.18 (21%) in optB88-vdW and 0.27 (30%) in RPBE. These are too few for a pass.", "A lower arrangement may exist. A fragment that is no step's reactant has seldom had such a start.", "Of 161 random states and tops on covered faces, a search twice as long from another seed found one lower by over 0.1 eV for 29 (18%), by 1.12 eV at most, and only a higher one for 25. It found one for 1 of the 2 that had none.", "In 14 random cases with no spin in the narrower cells, VASP's r²SCAN+rVV10 gave the saddles' heights over their two ends within 0.008 eV of this program's on average (1.0% of their mean size), and 0.04 eV at worst."], "search": "The learned potential PET-MAD relaxed 73 starts, and then 32 changes to the lowest. Some were set aside, as it bonded to a spectator (9 starts); a spectator broke up (4 starts); it broke up (4 starts). Another learned potential relaxed the lowest again. DFT relaxed 4 of the proposed structures.", "reaction": "2 CH4(g) + H2O(g) → CH3CHOH* + 2.5 H2(g)", "its_energy_eV": {"covered": {"rev-vdW-DF2": 1.52, "r²SCAN+rVV10": 1.62, "optB88-vdW": 1.42, "RPBE": 2.37, "range": "0.95 eV, 55% of their mean size (0.20 eV without RPBE)", "signs": "agree"}, "clean": {"rev-vdW-DF2": 1.3, "r²SCAN+rVV10": 1.3, "optB88-vdW": 1.25, "RPBE": 2.47}}, "rise_from_the_clean_face_eV": {"rev-vdW-DF2": 0.22, "r²SCAN+rVV10": 0.32, "optB88-vdW": 0.18, "RPBE": -0.1, "range": "0.42 eV, 205% of their mean size (0.14 eV without RPBE)", "signs": "differ, but only by RPBE's"}, "in_rev-vdW-DF2": {"bonded": "C to 1 Rh; O to 1 Rh", "bonded_on_the_clean_face": "C to 1 Rh; O to 1 Rh", "bonds_to_the_slab_Å": {"C5–Rh(s)": [2.08], "O7–Rh(s)": [2.3]}, "own_bonds_Å": {"C1–H2": 1.11, "C1–H3": 1.1, "C1–H4": 1.1, "C1–C5": 1.51, "C5–H6": 1.1, "C5–O7": 1.47, "O7–H8": 0.99}, "bader_charge_e": -0.14, "bader_charges_e": {"C1": 0.01, "H2": -0.01, "H3": 0.0, "H4": 0.02, "C5": 0.3, "H6": 0.01, "O7": -1.01, "H8": 0.53}, "work_function_eV": {"the_layer_alone": 3.77, "with_it": 3.77}, "wavenumbers_cm-1": "59 105 123 220 237 274 412 487 548 752 900 985 1023 1084 1210 1321 1337 1413 1420 2886 2919 2951 3027 3407", "to_the_nearest_spectators_Å": ["H4–H(l) 2.35", "H8–H(l) 2.63", "O7–H(l) 2.83"], "structure_Å": "C1 0.00 0.00 2.88; H2 -0.40 -0.11 3.90; H3 -0.09 1.06 2.57; H4 1.07 -0.26 2.88; C5 -0.74 -0.92 1.92; H6 -0.63 -1.97 2.22; O7 -2.18 -0.68 2.01; H8 -2.30 0.30 1.98; Rh(s) -0.14 -0.80 -0.06; Rh(s) -2.80 -0.80 -0.20; H(l) 3.19 0.65 2.43; H(l) -3.43 2.65 2.36; H(l) -4.09 -2.72 2.41"}, "notes": ["Some of the clean face's values are from a cell of another width."], "run_times": ["a search for a fragment's layers with the learned potential PET-MAD (196 atoms): 5,414 s on 16 vCPUs (AMD EPYC).", "anneals by molecular dynamics, and relaxations with a learned potential, and not DFT (148 atoms): 151 s on one shared H100.", "relaxations with a learned potential, and not DFT, 2 runs (148 to 156 atoms): 1 to 2 s each on one shared H100.", "rev-vdW-DF2 relaxation of a slab in our DFT code, 8 runs (148 to 156 atoms): 280 to 813 s each on 16 vCPUs (AMD EPYC, Intel Xeon).", "rev-vdW-DF2 single point on a slab in our DFT code, with a search for lower electronic states, 4 runs (148 to 156 atoms): 108 to 1,848 s each on 16 vCPUs (AMD EPYC, Intel Xeon).", "a search for a fragment's poses with the learned potential PET-MAD (108 atoms): 732 s on 16 vCPUs (AMD EPYC).", "a search for a fragment's poses among spectators with the learned potential PET-MAD (156 atoms): 914 s on 16 vCPUs (Intel Xeon).", "r²SCAN+rVV10 single point on a slab in our DFT code, with a search for lower electronic states, 2 runs (148 to 156 atoms): 560 to 562 s each on 16 vCPUs (AMD EPYC).", "optB88-vdW single point on a slab in our DFT code, with a search for lower electronic states, 2 runs (148 to 156 atoms): 107 to 185 s each on 16 vCPUs (AMD EPYC).", "RPBE single point on a slab in our DFT code, with a search for lower electronic states, 2 runs (148 to 156 atoms): 100 to 149 s each on 16 vCPUs (AMD EPYC).", "rev-vdW-DF2 force constants of an adsorbate by finite differences in our DFT code, 2 runs (156 atoms): 1,895 to 3,015 s each on 16 vCPUs (Intel Xeon)."]}